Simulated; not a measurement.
{"formula": "Sc2MgRh5Si2", "space_group": "P4/mbm", "property": "orbital make-up of the electronic states", "method": {"name": "r²SCAN, with Löwdin's projections of the states", "program": "our DFT code", "known_error": "In our tests on 61 crystals, our DFT code and VASP agreed within 0.05 eV on a centre and 1 point on a share nine times in ten, but another choice of orbitals often changes a share by 10 to 60% of itself, and typically moves a centre by 0.1 eV, or by 0.3 for an early metal's d and 0.7 for a metal's p."}, "notes": ["Our DFT code projects the states on free atoms' orbitals, made orthogonal by Löwdin's method, and our own script averages over energy, so counts and shares are approximate.", "A shell's centre is the mean energy of the middle 80% of its filled states, over all its element's atoms, and its marks are the means around their 10% and 90% points. Its count includes its share of the bonds, so a formally empty shell has one too.", "Energies are from the Fermi level, and states are counted down to −12 eV, or −17 for Sc 3d and Si 3p. A shell may have gaps between its marks, so its centre is a mean and needn't be a level. Weight in a distant band can pull a mark far out, and the centre too.", "Densities of states are of both spins, and are converged to about 5%, except beside narrow peaks and in dips. Those at the Fermi level are averaged over about 0.1 eV, so beside a steep edge they take in its tail.", "The rest of the states lies in shells that aren't named, such as most elements' outer s, or in no orbital, as between the atoms. Most metals' empty p shells aren't projected on, so their neighbours' counts and shares take in part of that weight.", "The d shell of Sc is wide enough to take in part of the neighbours' states, so its weight in the filled states and at the Fermi level can be too high."], "values": {"filled_shells": {"Sc 3d": {"electrons_per_atom": 1.7, "centre_eV": -2.62, "lower_mark_eV": -5.7, "upper_mark_eV": -0.5}, "Rh 4d": {"electrons_per_atom": 8.5, "centre_eV": -3.0, "lower_mark_eV": -5.2, "upper_mark_eV": -1.4}, "Si 3p": {"electrons_per_atom": 2.8, "centre_eV": -4.67, "lower_mark_eV": -6.4, "upper_mark_eV": -1.4}}, "states_at_the_fermi_level_per_eV_per_atom": 0.26, "mean_states_per_eV_per_atom_in_ranges_from_the_fermi_level": {"−1.5 to 0 eV": 0.52, "−0.3 to 0 eV": 0.29, "0 to 0.3 eV": 0.29, "0 to 1.5 eV": 0.67}, "shares_at_the_fermi_level_percent": {"Rh 4d": 40, "Sc 3d": 25, "Si 3p": 10, "the rest": 25}, "states_at_the_fermi_level_per_eV_per_atom_of_its_element": {"Sc 3d": 0.33, "Rh 4d": 0.2, "Si 3p": 0.13}}, "structure": {"cell": {"a": 9.54, "c": 3.356}, "sites": [["Sc", "4g", 0.1727, 0.6727, 0], ["Mg", "2a", 0, 0, 0], ["Rh", "2c", 0, 0.5, 0.5], ["Rh", "8j", 0.071, 0.2124, 0.5], ["Si", "4g", 0.3731, 0.8731, 0]], "relaxed_in": "r²SCAN", "starting_structure": "a calculated one from the Alexandria database"}, "ground_state": {"method": "r²SCAN", "program": "our DFT code", "energy_above_hull_meV_per_atom": 3, "magnetic_order": "none"}, "notes_on_the_results": {"notes": ["Within 1.5 eV of the Fermi level the density of states, per eV and atom and averaged over about 0.1 eV, is highest (1.18) at +1.20 eV. Within 1.5 eV of the Fermi level it is lowest (0.24) at +0.05 eV."]}, "run_times": {"this_property": ["Our DFT code, r²SCAN single point with density of states (20 atoms, 176 k-points, 980-point k-mesh for the density of states): 40 s on 16 vCPUs (AMD EPYC)."]}}